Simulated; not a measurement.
{"material": "amorphous Ge₄₀Si₂₃S₃₇", "nominal_atomic_percent": {"Ge": 40.0, "S": 37.0, "Si": 23.0}, "how_its_cells_were_made": "A learned potential (a NEP) cooled 6 melts of about 100 atoms (starting temperature 1200 K) at 0.7 K/ps, under 0.3 GPa, and another, PET-MAD, annealed them. VASP, in r²SCAN+rVV10 without spin, then relaxed each glass's atoms and volume at 0 K. The melts were cooled under a load, which was chosen to bring six trial glasses near their measured densities. So fast a quench leaves more disorder than a real glass has, and the composition may really crystallise or unmix.", "cell": "Number 1 of 6. One cell's values scatter about the glass's.", "atoms_in_the_cell": {"Ge": 40, "S": 37, "Si": 23}, "structure": {"method": "A learned potential's quench, last relaxed in r²SCAN+rVV10 by our DFT code.", "cubic_cell_side_angstrom": 13.418, "positions_angstrom": {"Ge": [[5.73, 2.94, 11.58], [8.98, 12.3, 10.67], [1.28, 0.32, 5.76], [11.15, 2.02, 6.3], [10.97, 13.32, 9.67], [9.68, 2.92, 4.55], [3.97, 4.01, 10.13], [7.79, 6.1, 10.14], [4.7, 4.34, 7.73], [7.18, 9.59, 8.18], [6.85, 3.34, 6.87], [0.4, 11.09, 8.85], [9.16, 10.14, 9.39], [12.93, 3.55, 7.03], [2.29, 7.45, 7.17], [12.26, 13.26, 5.93], [10.97, 3.68, 2.52], [6.27, 12.47, 13.04], [8.61, 13.4, 12.95], [2.3, 2.19, 9.52], [10.44, 2.02, 8.64], [1.62, 2.31, 7.16], [8.06, 2.28, 8.73], [3.87, 11.73, 8.56], [4.64, 8.0, 10.87], [7.16, 0.02, 9.36], [2.05, 10.31, 12.17], [0.48, 5.8, 7.07], [4.77, 12.23, 1.65], [1.2, 7.04, 10.6], [1.13, 12.27, 10.98], [5.46, 0.46, 11.16], [6.14, 7.64, 9.06], [11.45, 12.54, 3.62], [1.41, 8.83, 8.96], [2.67, 0.57, 3.53], [3.32, 9.8, 10.05], [4.66, 6.76, 7.32], [1.92, 11.8, 7.07], [3.21, 0.01, 10.23]], "S": [[3.74, 2.27, 0.72], [5.07, 6.04, 3.93], [1.25, 13.04, 1.75], [0.8, 8.78, 0.05], [1.06, 7.51, 3.62], [10.13, 6.35, 9.47], [0.38, 2.96, 0.49], [6.16, 11.52, 5.74], [6.7, 10.35, 12.28], [11.58, 9.12, 11.46], [2.3, 5.52, 1.41], [0.29, 5.45, 9.33], [12.29, 7.28, 6.42], [6.29, 1.56, 5.54], [11.95, 1.43, 2.9], [11.88, 5.89, 12.77], [11.2, 8.02, 3.29], [1.92, 2.8, 3.6], [3.92, 9.19, 4.43], [9.49, 3.72, 12.0], [3.61, 10.26, 0.47], [8.32, 6.7, 2.45], [11.85, 0.4, 13.14], [9.49, 11.83, 1.08], [5.37, 7.35, 0.82], [6.86, 3.85, 1.71], [8.38, 7.34, 11.99], [6.45, 10.76, 2.55], [0.99, 10.49, 5.39], [8.88, 6.45, 5.95], [10.39, 10.42, 7.5], [7.11, 0.75, 2.34], [0.19, 2.37, 10.65], [3.21, 3.63, 6.23], [8.79, 9.55, 4.62], [12.62, 4.75, 3.92], [9.04, 12.7, 4.41]], "Si": [[9.28, 7.56, 4.13], [7.81, 3.7, 10.64], [13.24, 1.05, 1.23], [11.81, 11.94, 7.93], [11.01, 4.9, 11.02], [5.18, 3.8, 0.35], [12.58, 6.81, 4.36], [12.74, 0.38, 11.22], [8.0, 1.24, 4.25], [6.96, 5.3, 3.31], [1.99, 8.65, 5.15], [6.99, 9.49, 5.78], [12.16, 3.57, 9.4], [6.14, 11.72, 7.9], [5.15, 9.03, 12.9], [2.14, 3.39, 1.63], [3.32, 6.08, 11.27], [9.82, 8.22, 10.68], [8.13, 4.56, 5.22], [3.99, 5.82, 0.12], [5.33, 7.78, 5.22], [7.99, 12.2, 2.49], [12.98, 7.65, 12.13]]}}, "density": {"method": "The volume that VASP's r²SCAN+rVV10 gave after the learned potential's quench.", "known_error": "It was about 4% under the measured density in 32 chalcogenide glasses and films.", "g_per_cm3": 3.26}, "thermal_conductivity": {"method": "Calculated by the harmonic theory of Allen and Feldman, in r²SCAN+rVV10 without spin, by our plane-wave PAW DFT code. That relaxed the cell's atoms again at its volume, to 0.003 eV/Å, and found its force constants by perturbation theory, at 300 eV and Γ. They were interpolated to 4×4×4 wavevectors, with the long-ranged forces of the Born charges. A mode's diffusivity sums its couplings to the others by the heat flux, and we gave that sum's delta function a Gaussian's standard deviation of 0.7 meV, which is four spacings of the lower half of the modes. The modes have Bose–Einstein statistics, and the structure is frozen at every temperature. Anharmonicity, the long free paths of sound waves, any electrons' heat and a film's interfaces are left out.", "known_error": "It usually reads low, and it failed its check on changes. For about 35 chalcogenide glasses and films at room temperature, it gave a median of about 0.75 of the measured value, and 0.6 to 1.15 for eight in ten. Most bulk selenides read about 0.7, as did Ge₂Sb₂Te₅, the best-measured film, while one laboratory's films and two Te-rich glasses mostly read high. It followed the changes among bulk Ge–Ga–Se glasses, but among like tellurides it did worse than assuming none. Other temperatures are unchecked, and many such glasses soften or crystallise below 600 K.", "at_300_k_w_per_m_k": 0.28, "along_x_y_and_z_at_300_k_w_per_m_k": [0.329, 0.299, 0.213], "by_temperature_w_per_m_k": {"100 K": 0.221, "150 K": 0.252, "200 K": 0.267, "250 K": 0.275, "300 K": 0.28, "400 K": 0.286, "500 K": 0.289, "600 K": 0.29}}, "dielectric_response": {"method": "Perturbation theory in r²SCAN+rVV10 by our DFT code, on one shifted k-point, with the ions' part from the harmonic modes at Γ. One soft mode can dominate that part in a cell.", "known_error": "These weren't checked against measurements, and defect levels in a quenched cell's gap can inflate them. In 99 chalcogenide cells the electronic constant was a median 6% above that of a method in VASP, and the static one 9%. In this cell, the program warned that the k-points may be too few for this response.", "electronic_dielectric_constant": 8.84, "static_dielectric_constant": 11.4, "mean_born_charges_e": {"Ge": 0.49, "S": -1.77, "Si": 2.0}}, "run_times": ["r²SCAN+rVV10 relaxation, perturbation theory with a field and Allen–Feldman sums in our DFT code (100 atoms): 759 s on 16 vCPUs (AMD EPYC)."]}